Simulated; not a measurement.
{"formula": "TiTa3Nb2", "space_group": "Cmmm", "property": "plasma frequency and Fermi velocity", "method": {"name": "r²SCAN", "program": "The DFT code and BoltzTraP2 26.3.1", "known_error": "In our tests on 28 metals, its plasma frequencies missed the measured ones by 13% in the median and were mostly too high, most of all in the magnets Fe and FeSn, at 1.7 and 2.6 times the measured."}, "notes": ["BoltzTraP2 interpolated the bands from 7756 irreducible k-points. The sums over the Fermi surface are at 300 K, without spin–orbit coupling. The plasma frequency is Drude's, unscreened. All electrons are taken to have one mean free path λ, which isn't calculated. Correlations that make electrons heavier are left out.", "These are the figures of the magnetic order that is given, and can change much with that order.", "The remaining notes are on the crystal's structure and ground state.", "r²SCAN can give a metal moments that are too large, or that the real one lacks, and can choose the wrong order."], "structure": {"cell": {"a": 4.635, "b": 13.994, "c": 3.312}, "sites": [["Ti", "2a", 0, 0, 0], ["Ta", "2c", 0.5, 0, 0.5], ["Ta", "4i", 0, 0.3336, 0], ["Nb", "4j", 0, 0.1662, 0.5]], "relaxed_in": "r²SCAN", "starting_structure": "a calculated one from the Alexandria database"}, "values": {"plasma_frequency_eV": 5.32, "rms_fermi_velocity_1e5_m_per_s": 3.78, "resistivity_times_mean_free_path_1e-16_ohm_m2": 7.37, "lowest_plasma_frequency_eV": 4.72, "highest_plasma_frequency_eV": 6.14, "resistivity_times_mean_free_path_along_best_axis_1e-16_ohm_m2": 5.56, "resistivity_times_mean_free_path_along_worst_axis_1e-16_ohm_m2": 9.66}, "ground_state": {"method": "r²SCAN", "program": "dft", "energy_above_hull_meV_per_atom": 41, "magnetic_order": "antiferromagnetic"}, "notes_on_the_results": {"notes": ["The plasma frequency is 6.14 eV along c, 4.99 along a and 4.72 along b, with a root mean square of 5.32. On their own k-mesh, these sums have 1.36 states per eV and atom at the Fermi level.", "The resistivity times λ is 5.56 × 10⁻¹⁶ Ω m² along c, 8.07 along a and 9.66 along b, with a harmonic mean of 7.37."]}, "run_times": {"this_property": ["r²SCAN single point with band energies, 30 runs (12 atoms, 432 k-points, spin-polarised): from 28 s (bands at 72 k-points) to 95 s (bands at 554 k-points) on 16 vCPUs (AMD EPYC), summing to 27 min.", "BoltzTraP2, band interpolation and Boltzmann transport, 5 runs (12 atoms, 28 bands): from 8 s (72 irreducible k-points) to 64 s (2,940 irreducible k-points) on 4 vCPUs (Intel Xeon), summing to 1.8 min.", "BoltzTraP2, band interpolation and Boltzmann transport (12 atoms, 28 bands, 7,756 irreducible k-points): 4.6 min on 32 vCPUs (AMD EPYC).", "Together these used 9.8 vCPU-hours."]}}